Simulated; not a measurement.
{"formula": "Na8GeAs4", "space_group": "Fd-3m", "property": "point defect", "of": {"defect": "interstitial Na"}, "method": {"name": "HSE06 supercell at one k-point, with the atoms held where r²SCAN left them after a search in PBEsol, and corrected for its size", "program": "VASP 6.6.1, with our DFT code for the band gap and the permittivities, and pydefect 0.10.1 for the correction"}, "notes": ["Only its likeliest places were calculated, so a lower one may have been missed. Only the nearest neighbours are listed, so longer bonds may be left out.", "A shallow level's depth isn't the hybrid's own, since the model takes its mass and permittivity from the study in r²SCAN."], "caution": "Some of these results are doubtful; see the notes after them.", "structure": {"origin_choice": 2, "cell": {"a": 13.732}, "sites": [["Na", "16c", 0, 0, 0], ["Na", "48f", 0.3986, 0.125, 0.125], ["Ge", "8a", 0.125, 0.125, 0.125], ["As", "32e", 0.2304, 0.2304, 0.2304]], "relaxed_in": "r²SCAN", "starting_structure": "a guess, made by putting other elements into another crystal's structure, and relaxing or resizing it with learned potentials"}, "values": {"host_band_gap_eV": 0.71, "stable_charges": [1, 0], "further_charges_may_be_stable": true, "transition_levels": [{"charges": "+1/0", "above_valence_band_eV": 0.68, "below_conduction_band_eV": 0.02, "kind": "shallow donor"}]}, "ground_state": {"method": "r²SCAN", "program": "our DFT code", "energy_above_hull_meV_per_atom": 0, "magnetic_order": "none"}, "notes_on_the_results": {"notes": ["Charges from +1 to −1 were calculated, in a supercell of 52 atoms whose images lie 9.7 Å apart. There, at one mean-value k-point, away from Γ, VASP relaxed seven defect structures with PBEsol, and then, with r²SCAN, the best at each charge that the defect held. A relaxation stops, often at its first step in the second functional, once it is predicted to gain under 4 meV more in the first or 8 meV in the second, and that gain is counted. One that runs out of steps may have up to 50 meV left. The size correction (after Kumagai and Oba) uses a static permittivity of 10.3, from our DFT code's perturbation theory with r²SCAN. That functional gives this crystal a direct gap of only 0.44 eV, so the permittivity is a rough one, from a coarse k-mesh that avoids the points of high symmetry.", "VASP then ran HSE06 on three of the defect's structures and on the perfect cell, with the atoms held. Those are the states that were stable in r²SCAN or might become so, and the hybrid hasn't tested any other charge. The valence-band top is the perfect cell's highest level, moved by r²SCAN's step from its k-point to the true top, and the gap of 0.7 eV is HSE06's by our DFT code.", "As the Fermi level rises through the gap, the defect's charge goes from +1 to 0. (+1/0) is shallow: no deeper state of its electron was found, and a hydrogen-like model with a calculated band mass of 0.16 free-electron masses binds it by roughly 0.021 eV. No negative state was found to be stable in the gap (but no starting structure put a second electron into the first one's distortion).", "Counting from the valence-band top, the study from r²SCAN's energies, in the same gap, has (+1/0) at 0.61 eV. That study's energy at a charge of 0 isn't plain r²SCAN's, whose self-interaction tends to spread a carrier. The trapped electron's energy is taken from its orbital, as calculated in the same structure without that carrier. Not all of that study's levels are settled.", "At a charge of +1, it has 4 As at 3.12 to 3.48 Å and 6 Na at 3.22 to 3.40 Å.", "The remaining notes are on the crystal's structure and ground state.", "In r²SCAN, a gap as narrow as this crystal's is often half the real one, or less."], "on_the_method": {"known_error": "This sort of defect wasn't checked systematically, but donors' levels deeper than 0.1 eV were 0.3 eV from measured ones on average, and anion vacancies' 0.5 eV."}}, "run_times": {"this_property": ["Our DFT code, r²SCAN single point (26 atoms, 16 k-points): 12 s on 4 vCPUs (Intel Xeon).", "Our DFT code, HSE06 single point with band energies (26 atoms, 3×3×3 k-mesh, bands at 1 k-point): 44 s on 32 vCPUs (AMD EPYC).", "Our DFT code, r²SCAN single point with band energies (26 atoms, 3×3×3 k-mesh, bands at 4 k-points): 25 s on 4 vCPUs (Intel Xeon).", "Our DFT code, r²SCAN DFPT permittivity and Born charges with their ground state (26 atoms, 16 k-points): 5.1 min on 16 vCPUs (AMD EPYC).", "Our DFT code, r²SCAN DFPT Γ-point phonons with their ground state (26 atoms, 16 k-points): 27 min on 16 vCPUs (Intel Xeon).", "pydefect, finite-size charge corrections, 14 runs: 2 to 3 s each on 4 vCPUs (AMD EPYC), summing to 30 s.", "Its runs, timed or not, include those on the perfect crystal, and the semilocal search for the defect's structures."]}}